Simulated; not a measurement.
{"formula": "Ba3Y4O9", "space_group": "R32", "property": "Seebeck coefficient against doping and temperature", "of": {"carriers": "holes"}, "method": {"name": "Boltzmann equation at a constant relaxation time, on r²SCAN's bands with spin–orbit coupling", "program": "The DFT code and BoltzTraP2 26.3.1", "known_error": "In our only tests with gaps over 1 eV in r²SCAN, on three oxides and TiCoSb, whose gaps reach 2.2 eV, it fell short of all 14 measured coefficients, typically by a third. Our checks add no k-points between the lines that a note describes, so a value can occasionally be off by several times what they show, above all where many bands cross near an edge, as in a supercell."}, "notes": ["Each mass is that of one parabolic band with as many holes and the same conductivity or Seebeck coefficient.", "The values without an axis are for grains of all orientations side by side.", "While one sign of carrier conducts, the coefficient depends on how the relaxation time changes with energy, and not on its length. The second set of values has scattering in proportion to the density of states, which in doped crystals missed measurements by more, nearly always falling short, and sometimes had the wrong sign.", "Doping only moves the Fermi level in the static crystal's bands, which is crude at 10²¹ per cm³. Phonon drag and polarons are left out, and whether the crystal can be so doped or so heated isn't calculated.", "The remaining notes are on the crystal's structure and ground state.", "The gap in r²SCAN is typically 20 to 30% too narrow, by our tests."], "caution": "Some of these results are doubtful; see the notes after them.", "structure": {"cell": {"a": 6.096, "c": 25.438}, "sites": [["Ba", "3a", 0, 0, 0], ["Ba", "6c", 0, 0, 0.4169], ["Y", "6c", 0, 0, 0.1565], ["Y", "6c", 0, 0, 0.2819], ["O", "9d", 0.4357, 0, 0], ["O", "18f", 0.0138, 0.5694, 0.4437]], "relaxed_in": "r²SCAN", "starting_structure": "a calculated one from the Materials Project"}, "values": {"net_doping_per_cm3": [1e+18, 1e+19, 1e+20, 1e+21], "seebeck_coefficient_microvolt_per_K": {"300 K": [711, 514, 323, 157], "600 K": [815, 617, 419, 226], "900 K": [865, 667, 469, 273]}, "seebeck_coefficient_with_scattering_by_density_of_states_microvolt_per_K": {"300 K": [570, 373, 180, 20], "600 K": [706, 508, 311, 123], "900 K": [777, 579, 381, 189]}, "seebeck_coefficient_by_axis_microvolt_per_K": {"a": {"300 K": [722, 524, 333, 161], "600 K": [823, 625, 427, 234], "900 K": [874, 675, 477, 281]}, "c": {"300 K": [702, 504, 314, 152], "600 K": [807, 609, 411, 218], "900 K": [856, 657, 459, 263]}}, "conductivity_over_relaxation_time_1e18_per_ohm_m_s": {"300 K": [0.006, 0.06, 0.57, 4.3], "600 K": [0.0029, 0.029, 0.29, 2.6], "900 K": [0.002, 0.02, 0.2, 1.9]}, "conductivity_over_relaxation_time_by_axis_1e18_per_ohm_m_s": {"a": {"300 K": [0.0042, 0.042, 0.4, 3.2], "600 K": [0.0022, 0.022, 0.22, 2.0], "900 K": [0.0016, 0.016, 0.16, 1.5]}, "c": {"300 K": [0.0096, 0.095, 0.89, 6.4], "600 K": [0.0043, 0.043, 0.43, 3.8], "900 K": [0.0029, 0.029, 0.29, 2.7]}}, "fermi_level_below_the_valence_band_top_eV": {"300 K": [-0.14, -0.08, -0.02, 0.05], "600 K": [-0.37, -0.25, -0.13, -0.01], "900 K": [-0.62, -0.44, -0.26, -0.08]}, "conductivity_mass_in_electron_masses": {"300 K": [4.7, 4.7, 5.0, 6.6], "600 K": [9.7, 9.7, 9.8, 11], "900 K": [14, 14, 14, 15]}, "seebeck_mass_in_electron_masses": {"300 K": [5.4, 5.4, 5.7, 6.5], "600 K": [6.0, 6.0, 6.0, 6.0], "900 K": [5.9, 5.9, 5.9, 5.9]}, "highest_power_factor_over_relaxation_time_1e10_W_per_m_K2_s": {"300 K": 11, "600 K": 13, "900 K": 14}, "doping_at_that_power_factor_per_cm3": {"300 K": 8e+20, "600 K": 1e+21, "900 K": 1e+21}, "seebeck_coefficient_at_that_power_factor_microvolt_per_K": {"300 K": 173, "600 K": 226, "900 K": 273}, "gap_of_these_bands_eV": 3.88}, "ground_state": {"method": "r²SCAN", "program": "dft", "energy_above_hull_meV_per_atom": 24, "magnetic_order": "none"}, "notes_on_the_results": {"notes": ["The bands have a gap of 3.88 eV, against a gap of 3.88 eV without spin–orbit coupling.", "Within 0.3 eV of their top, the valence bands have maxima at Γ (one valley), at a point near k = (0.14, 0.43, 1) (2 valleys, 0.11 eV lower), at the zone-boundary point k = (0, 0.5, 1) (3 valleys, 0.21 eV lower), at the zone-boundary point k = (0.5, 0, 0.5) (one valley, with one spin, 0.22 eV lower) and further off at other points. Here k is in the reciprocal axes of the conventional cell. Valleys with a barrier of under 15 meV between them count as one. Where the coupling parts the spins, a valley that is named for a point may lie beside it. Where two bands cross, the interpolation can make the crossing look like a valley.", "The sums count the calculated bands' states within 1.2 eV of the band edges, with BoltzTraP2's limit on the Fermi function's argument (fd._FD_XMAX) set to 60. For the second set, our script finds the mean squared velocity at each energy in bins of 0.005 meV, on up to eight randomly shifted k-meshes.", "BoltzTraP2 interpolated the bands from 393 k-points that symmetry leaves distinct, and misses further points near the edges by about 1 meV. The crystal's lattice planes lie up to 8.5 Å apart, so each k-point near a band edge was put on a line of 16 across the zone, at right angles to those planes. As a check, the sums were repeated with lines of half as many, and with a Fourier series that is smoother from one line to the next, each time with other random shifts. That changes the given tables of Seebeck coefficients and conductivities by 5% or less, with a coefficient's size taken as at least 86 μV/K and at most 500.", "The highest power factor is sought among the dopings of 10¹⁷ to 10²¹ per cm³ that give the coefficient the carriers' own sign, and leave the Fermi level within 0.5 eV of the gap. At 600 and 900 K it is still rising at one of those limits.", "The remaining notes are on the crystal's structure and ground state.", "The crystal's relaxation began in space group R3 with 16 atoms in the primitive cell, and ended within 0.03 Å of the higher symmetry of space group R32."]}, "run_times": {"this_property": ["r²SCAN+SOC single point with band energies, 5 runs (16 atoms, 32 k-points): from 40 s (bands at 15 k-points) to 5.0 min (bands at 160 k-points) on 16 vCPUs, summing to 12 min.", "BoltzTraP2, band interpolation and Boltzmann transport, 3 runs (16 atoms, 38 bands): from 71 s (249 irreducible k-points) to 76 s (393 irreducible k-points) on 4 vCPUs (AMD EPYC), summing to 3.7 min.", "BoltzTraP2, band interpolation and search for valleys (16 atoms, 38 bands, 79 irreducible k-points): 3 s on 4 vCPUs (AMD EPYC).", "Together these used 3.4 vCPU-hours."]}}